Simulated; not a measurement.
{"formula": "Sr3AlAs3", "space_group": "Pnma", "property": "spin–orbit splittings at the band edges", "method": {"name": "r²SCAN with spin–orbit coupling", "program": "dft", "known_error": "In our tests on 11 semiconductors with no atom heavier than tellurium, r²SCAN's split-off energies were typically 5% under the measured ones (in Carrier and Wei, arXiv:cond-mat/0403409), while its gaps are usually too narrow, and its spin splittings have had only one test against measurement (Sakano et al., arXiv:1205.3005)."}, "notes": ["The bands, and so the gap, were made self-consistent with spin–orbit coupling, with no atom moved.", "The crystal has an inversion, which with time reversal keeps every level twofold, so no band's spins are split."], "caution": "The crystal's structure or ground state is in some doubt; see the notes after the results.", "structure": {"cell": {"a": 12.951, "b": 4.364, "c": 13.847}, "sites": [["Sr", "4c", 0.0761, 0.25, 0.105], ["Sr", "4c", 0.2752, 0.25, 0.292], ["Sr", "4c", 0.3612, 0.25, -0.0018], ["Al", "4c", 0.0593, 0.25, 0.7043], ["As", "4c", 0.0379, 0.25, 0.3454], ["As", "4c", 0.0934, 0.25, 0.8817], ["As", "4c", 0.2348, 0.25, 0.6261]], "relaxed_in": "r²SCAN+rVV10", "starting_structure": "a guess, made by putting other elements into another crystal's structure, and relaxing or resizing it with learned potentials"}, "values": {"r²SCAN_gap_without_the_coupling_eV": 0.94, "r²SCAN_gap_with_the_coupling_eV": 0.89, "valence_top_at": "Γ", "conduction_bottom_at": "Γ", "valence_spin_splitting_meV": 0, "valence_spin_splitting_coefficient_α_eV_Å": 0, "conduction_spin_splitting_meV": 0, "conduction_spin_splitting_coefficient_α_eV_Å": 0}, "ground_state": {"method": "r²SCAN+rVV10", "program": "dft", "energy_above_hull_meV_per_atom": 14, "magnetic_order": "none"}, "notes_on_the_results": {"notes": ["Without the coupling, neither edge is a threefold level that lies clear of the other bands, so no split-off energy is given.", "The remaining notes are on the crystal's structure and ground state.", "The crystal lies 14 meV per atom above another structure of this formula, a measured one (COD 1540506) in space group Cmce.", "At its size, the gap in r²SCAN+rVV10 is typically 20 to 40% too narrow, by our tests, and can be under half the real one."]}, "run_times": {"this_property": ["r²SCAN single point (28 atoms, 12 k-points): 24 s on 4 vCPUs (AMD EPYC).", "r²SCAN single point (28 atoms, 48 k-points): 17 s on 16 vCPUs (AMD EPYC).", "r²SCAN single point with band energies, 2 runs (28 atoms, 32 k-points): 14 s (bands at 4 k-points) and 38 s (bands at 66 k-points) on 16 vCPUs (AMD EPYC).", "r²SCAN+SOC single point with band energies (28 atoms, 24 k-points, with a search for the band edges over many further k-points): 38 s on 16 vCPUs (AMD EPYC).", "Together these used 30 vCPU-minutes."]}}